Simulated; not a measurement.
{"formula": "Rb2MnS2", "space_group": "Ibam", "property": "effective masses", "method": {"name": "r²SCAN+rVV10 without spin–orbit coupling or phonons, as the bare bands' conductivity masses, averaged over each edge's carriers at 300 K", "program": "The DFT code and BoltzTraP2 26.3.1", "known_error": "We have no test on magnets or on bands as narrow as its holes', whose masses depend strongly on the functional, and whose real carriers often hop as small polarons."}, "notes": ["A carrier's mass is the harmonic mean over directions.", "The distance to the next band is the least at one k-point, among the states within 0.1 eV of the edge.", "The moments are held in their order, which a real crystal may have lost at 300 K. Another order, even of nearly the same energy, can halve or double a heavy mass.", "Coordinates of k are in the reciprocal axes of the conventional cell.", "The remaining notes are on the crystal's structure and ground state.", "Without a U, the gap in r²SCAN+rVV10 of a compound with moments on an open d shell can be several times too narrow.", "r²SCAN+rVV10 can choose the wrong magnetic order, or give one to a crystal that really has none."], "structure": {"cell": {"a": 7.072, "b": 13.127, "c": 6.184}, "sites": [["Rb", "8j", 0.1561, 0.3516, 0], ["Mn", "4a", 0, 0, 0.25], ["S", "8j", 0.1856, 0.0997, 0]], "relaxed_in": "r²SCAN+rVV10", "starting_structure": "a measured one from the Crystallography Open Database"}, "values": {"electron_mass_mₑ": 0.42, "electron_masses_by_direction_mₑ": {"along a": 0.39, "along c": 0.43, "along b": 0.44}, "electron_density_of_states_mass_mₑ": 0.41, "effective_density_of_conduction_states_at_300_K_per_cm3": 6.5e+18, "conduction_bottom_at": "Γ", "distance_to_the_next_conduction_band_of_its_spin_eV": 0.43, "hole_mass_mₑ": 7.3, "hole_masses_by_direction_mₑ": {"along c": 3.3, "along b": 16, "along a": 24}, "hole_density_of_states_mass_mₑ": 9.9, "effective_density_of_valence_states_at_300_K_per_cm3": 7.8e+20, "valence_top_at": "near k = (0, 0, 0.4)", "distance_to_the_next_valence_band_of_its_spin_eV": 0.0}, "ground_state": {"method": "r²SCAN+rVV10", "program": "dft", "energy_above_hull_meV_per_atom": 0, "magnetic_order": "antiferromagnetic"}, "run_times": {"this_property": ["r²SCAN+rVV10 single point with band energies, 6 runs (10 atoms, 128 k-points, spin-polarised): from 12 s (bands at 40 k-points) to 49 s (bands at 320 k-points) on 16 vCPUs (AMD EPYC), summing to 3.0 min.", "BoltzTraP2, band interpolation and Boltzmann transport (10 atoms, 8 bands, 330 irreducible k-points): 15 s on 4 vCPUs (AMD EPYC).", "Together these used 50 vCPU-minutes."]}}